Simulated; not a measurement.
{"material": "amorphous SiO₂/largely crystalline HfO₂ with an oxide layer of 75% Al and 25% Ge", "family": "dipole layers between amorphous silica and largely crystalline hafnia", "design": {"dopant": "Ge", "codopant": "Al", "share": 75}, "added_cations_1e14_per_cm2": {"Al": 5.44, "Ge": 1.81}, "method": "Learned potentials made this structure. NEP89 quenched the two films, and PET-MAD relaxed them, and then, with every mass set to 25 u, melted the middle of the stack at 5000 K, held it at 3200 K for 4.5 ps, cooled it to 1400 K in 9 ps and then to 100 K, and relaxed it. r²SCAN at 500 eV (PAW, Γ point, dipole correction) then relaxed it for up to 12 steps, towards 0.12 eV/Å. Atoms tagged 0 stayed where the potentials put them, and those tagged 2 moved as one body. The undoped stacks' and crystalline oxides' values were calculated beforehand in the DFT code, with the same PAW files. A threshold shift is the vacuum step of a blank, which is the same stack with a layer of HfO₂, less this stack's.", "check_against_measurements": "This method missed its check: for six elements, differences between mean shifts were 0.32 V off, where 0.25 was allowed and predicting no change gives 0.44. That supports a large change's direction, and not its size. The other quantities are unchecked. Measured with Al alone, in other stacks: +40 mV for each 10¹⁴/cm² (Suarez-Segovia et al., IEEE Electron Device Letters), and +0.12 V for 0.56 nm of its oxide (Zheng et al., IEEE Transactions on Electron Devices, 2022). No measured shift was compared for Ge.", "limits": "There is no silicon channel, gate metal or fixed charge, and the layer was put at the interface by hand. The potentials have no explicit long-range electrostatics. PET-MAD's energies favour large dipoles more than r²SCAN's do, so it probably exaggerates differences between layers. The slab's free faces can set its gap. The melt's height is fixed by an assumed volume for each oxide, which the added thickness mostly repeats.", "note": "This is one small glass. Its step scatters from glass to glass by 0.6 to 1.2 V, depending on the layer, so only the mean of many is a prediction. A state's shares are as the DFT code divides it among the atoms, and another division would give other shares.", "zero_of_the_shifts": "The blank only adds HfO₂ to HfO₂, which should shift nothing, yet its vacuum step lies 0.26 ± 0.05 V from that of the stack with no layer, for an unknown cause. So the zero of these shifts is unsure by about that much, and those from the blank were mostly more negative than the measured ones.", "threshold_shift_of_all_cells_V": {"mean": 0.224, "standard_error": 0.083, "cells": 125, "mean_from_the_stack_with_no_layer": 0.476}, "r2SCAN": {"vacuum_step_hafnia_less_silica_eV": -0.134, "slab_gap_eV": 3.986, "highest_filled_state_shares": {"O": 0.95, "Si": 0.0, "Hf": 0.05, "Al": 0.0, "Ge": 0.0}, "lowest_empty_state_shares": {"O": 0.65, "Si": 0.13, "Hf": 0.08, "Al": 0.03, "Ge": 0.11}, "threshold_shift_V": -1.865, "largest_force_left_eV_per_angstrom": 0.117, "dopants": {"Al": {"effective_coordination_number": 4.13, "oxygen_bond_angstrom": 1.777, "share_of_its_oxygens_on_Si": 0.3, "share_of_its_oxygens_on_Hf": 0.7}, "Ge": {"effective_coordination_number": 3.98, "oxygen_bond_angstrom": 1.746, "share_of_its_oxygens_on_Si": 0.14, "share_of_its_oxygens_on_Hf": 0.71}}, "Si_O_Si_bridges": 43, "oxygens_on_one_Si": 9, "O_O_bonds": 0}, "HSE06_on_that_structure": {"vacuum_step_hafnia_less_silica_eV": -0.168, "slab_gap_eV": 4.995}, "structure_from_the_learned_potentials": {"cell_angstrom": [10.5, 10.5, 29.0], "elements": "O O O O Si O O Si O O O Si O O Si O O Si O O O O O O O O O O Si O Si O Si O O Si O Si O O O O Si O Si O O Si O O Si Si Si O O Si O O O O O Si Si O Si Si O Si Si Si O O O O O O O O O O O Hf Hf O Hf Hf O O O O O O O O O O O O O Hf O Hf O Hf O O O Hf O O O O Hf O O O O O Hf O Hf O Hf Hf Hf Hf Hf Hf Hf Hf O O O Hf Hf O O Hf O O O Hf O Hf Al Al Al O O O O O O O O O O O Al O Al Ge Ge O Al", "tags": "101111010100111100110011010010011000100010010101010101110000000101001001112111112221212111222121222222121211122211112212112111112122122222221112111111111111111111111", "positions_angstrom": [[0.959, 1.924, 10.109], [8.316, 8.392, 5.65], [4.883, 3.172, 11.643], [1.034, 10.369, 12.442], [0.244, 3.051, 13.985], [7.994, 4.789, 12.769], [6.318, 6.711, 5.471], [4.669, 1.573, 11.748], [1.421, 1.264, 5.725], [5.687, 2.691, 9.197], [6.534, 1.057, 6.15], [5.37, 5.598, 6.163], [4.293, 8.899, 11.933], [4.196, 4.797, 9.565], [8.311, 8.6, 11.602], [0.138, 3.133, 12.326], [9.181, 1.003, 5.791], [1.27, 0.757, 9.022], [7.766, 9.881, 12.469], [8.959, 1.398, 11.192], [0.269, 9.429, 5.926], [5.67, 9.144, 5.958], [7.504, 7.261, 12.038], [3.628, 7.283, 9.702], [2.613, 5.385, 7.766], [6.515, 4.999, 10.694], [7.86, 4.992, 8.327], [8.038, 2.604, 7.508], [5.349, 3.968, 10.268], [3.978, 0.631, 5.926], [2.709, 4.539, 6.382], [8.956, 5.985, 10.426], [3.434, 7.684, 11.319], [3.137, 3.019, 6.679], [5.168, 0.045, 8.223], [8.206, 8.943, 8.55], [1.115, 9.864, 9.845], [0.126, 0.5, 6.309], [1.202, 4.577, 5.79], [2.591, 0.856, 8.095], [1.228, 1.856, 14.384], [9.595, 8.329, 7.972], [6.825, 8.054, 6.233], [3.684, 6.35, 12.292], [2.78, 1.459, 6.594], [3.936, 1.076, 10.369], [8.992, 4.563, 5.988], [7.736, 5.727, 11.508], [10.44, 6.802, 5.997], [6.22, 0.931, 10.958], [10.389, 5.257, 6.47], [0.857, 9.236, 11.341], [3.793, 6.082, 8.607], [9.903, 8.536, 11.597], [9.466, 3.561, 9.951], [7.633, 0.901, 11.948], [3.939, 5.173, 5.494], [8.042, 10.459, 7.985], [7.034, 8.044, 7.862], [0.086, 0.824, 7.921], [4.993, 6.322, 7.564], [9.786, 8.22, 6.356], [7.77, 4.099, 6.978], [7.895, 9.002, 10.094], [9.235, 4.966, 9.197], [5.27, 1.13, 9.433], [6.305, 4.276, 6.319], [5.329, 0.082, 6.6], [10.179, 2.503, 10.929], [7.97, 1.132, 6.873], [10.423, 5.112, 8.105], [1.856, 7.981, 11.474], [5.236, 4.648, 17.524], [6.744, 1.43, 17.426], [5.814, 7.022, 23.474], [7.396, 7.208, 19.282], [4.737, 3.646, 19.858], [7.193, 3.272, 19.425], [1.71, 0.614, 18.568], [4.903, 7.905, 14.327], [8.577, 1.77, 21.712], [1.857, 8.767, 23.101], [4.443, 0.019, 22.002], [4.163, 1.754, 18.056], [9.691, 3.521, 22.001], [6.234, 5.284, 19.372], [5.855, 5.265, 21.518], [0.513, 7.29, 16.691], [9.427, 2.075, 18.008], [2.563, 3.765, 16.403], [8.256, 7.017, 23.527], [3.005, 0.018, 23.525], [3.328, 5.269, 21.713], [9.893, 3.671, 19.918], [0.564, 7.02, 23.473], [1.888, 3.319, 19.433], [5.814, 3.518, 23.476], [0.607, 8.767, 21.516], [3.005, 3.518, 23.529], [1.856, 5.268, 23.101], [8.256, 0.018, 23.525], [7.109, 8.767, 23.102], [0.552, 9.713, 15.343], [1.857, 1.766, 23.101], [0.642, 4.508, 14.576], [0.605, 5.269, 21.515], [9.702, 0.214, 19.833], [1.33, 5.297, 16.237], [4.883, 6.918, 19.783], [3.328, 1.77, 21.712], [8.579, 8.768, 21.712], [8.576, 5.269, 21.711], [8.448, 0.248, 18.224], [6.726, 3.414, 15.24], [4.494, 10.37, 19.77], [9.152, 8.916, 17.611], [8.256, 3.52, 23.528], [5.855, 1.76, 21.519], [2.068, 8.514, 16.072], [0.604, 1.759, 21.517], [3.404, 3.701, 18.143], [7.918, 5.167, 18.093], [7.108, 1.766, 23.103], [5.932, 8.63, 19.367], [6.92, 1.22, 15.474], [9.137, 6.868, 18.083], [0.465, 1.752, 19.42], [6.528, 8.268, 15.582], [4.442, 3.52, 22.005], [5.818, 1.759, 19.328], [3.005, 7.018, 23.526], [5.856, 8.766, 21.518], [2.394, 5.598, 18.239], [9.693, 0.019, 22.0], [7.108, 5.268, 23.103], [3.328, 8.768, 21.712], [0.565, 3.52, 23.471], [4.443, 7.02, 22.002], [5.815, 0.019, 23.474], [0.564, 0.019, 23.473], [10.33, 4.954, 17.693], [0.911, 5.142, 19.468], [8.373, 8.241, 15.008], [9.693, 7.019, 22.0], [1.441, 0.188, 14.081], [8.735, 3.648, 18.55], [7.833, 3.455, 13.794], [7.013, 0.013, 19.566], [7.188, 1.848, 13.198], [6.704, 6.303, 15.896], [6.259, 8.899, 17.413], [2.865, 9.664, 14.492], [4.669, 4.967, 14.556], [3.248, 9.226, 17.407], [4.35, 0.888, 13.095], [10.111, 6.773, 19.734], [2.608, 6.715, 15.162], [9.229, 2.785, 14.526], [3.351, 0.167, 18.406], [8.524, 0.273, 15.968], [9.46, 9.246, 15.858], [3.952, 6.45, 14.009], [5.836, 4.834, 15.872], [5.855, 10.17, 14.817], [4.43, 9.64, 13.609]]}, "structure_after_r2SCAN": {"cell_angstrom": [10.5, 10.5, 29.0], "elements": "O O O O Si O O Si O O O Si O O Si O O Si O O O O O O O O O O Si O Si O Si O O Si O Si O O O O Si O Si O O Si O O Si Si Si O O Si O O O O O Si Si O Si Si O Si Si Si O O O O O O O O O O O Hf Hf O Hf Hf O O O O O O O O O O O O O Hf O Hf O Hf O O O Hf O O O O Hf O O O O O Hf O Hf O Hf Hf Hf Hf Hf Hf Hf Hf O O O Hf Hf O O Hf O O O Hf O Hf Al Al Al O O O O O O O O O O O Al O Al Ge Ge O Al", "tags": "101111010100111100110011010010011000100010010101010101110000000101001001112111112221212111222121222222121211122211112212112111112122122222221112111111111111111111111", "positions_angstrom": [[0.991, 1.951, 10.067], [8.316, 8.392, 5.65], [4.916, 3.16, 11.625], [1.142, 10.313, 12.389], [0.238, 2.758, 13.974], [8.168, 4.781, 12.738], [6.318, 6.711, 5.471], [4.69, 1.569, 11.734], [1.421, 1.264, 5.725], [5.664, 2.707, 9.16], [6.534, 1.057, 6.15], [5.37, 5.598, 6.163], [4.398, 8.914, 11.818], [4.225, 4.836, 9.589], [8.374, 8.554, 11.599], [0.012, 2.87, 12.332], [9.181, 1.003, 5.791], [1.27, 0.757, 9.022], [7.835, 9.877, 12.394], [8.977, 1.25, 10.886], [0.269, 9.429, 5.926], [5.67, 9.144, 5.958], [7.516, 7.236, 12.005], [3.645, 7.348, 9.599], [2.613, 5.385, 7.766], [6.579, 4.943, 10.71], [7.86, 4.992, 8.327], [8.038, 2.604, 7.508], [5.37, 3.968, 10.262], [3.978, 0.631, 5.926], [2.709, 4.539, 6.382], [8.99, 6.007, 10.4], [3.524, 7.709, 11.22], [3.137, 3.019, 6.679], [5.168, 0.045, 8.223], [8.206, 8.943, 8.55], [1.121, 9.849, 9.81], [0.126, 0.5, 6.309], [1.202, 4.577, 5.79], [2.591, 0.856, 8.095], [1.27, 1.63, 14.392], [9.595, 8.329, 7.972], [6.825, 8.054, 6.233], [3.848, 6.332, 12.084], [2.78, 1.459, 6.594], [3.927, 1.106, 10.361], [8.992, 4.563, 5.988], [7.795, 5.708, 11.499], [10.44, 6.802, 5.997], [6.228, 0.869, 10.834], [10.389, 5.257, 6.47], [0.914, 9.184, 11.3], [3.793, 6.082, 8.607], [9.966, 8.483, 11.57], [9.464, 3.573, 9.969], [7.677, 0.838, 11.732], [3.939, 5.173, 5.494], [8.042, 10.459, 7.985], [7.034, 8.044, 7.862], [0.086, 0.824, 7.921], [4.993, 6.322, 7.564], [9.786, 8.22, 6.356], [7.77, 4.099, 6.978], [7.939, 8.965, 10.092], [9.235, 4.966, 9.197], [5.251, 1.144, 9.41], [6.305, 4.276, 6.319], [5.329, 0.082, 6.6], [10.15, 2.417, 10.847], [7.97, 1.132, 6.873], [10.423, 5.112, 8.105], [1.939, 7.951, 11.421], [5.471, 4.446, 17.255], [7.109, 1.184, 17.146], [6.146, 6.643, 23.129], [7.676, 6.848, 18.923], [5.036, 3.275, 19.503], [7.514, 2.95, 19.135], [2.03, 0.268, 18.117], [5.138, 7.812, 14.132], [8.909, 1.391, 21.367], [2.189, 8.388, 22.755], [4.775, -0.36, 21.656], [4.494, 1.404, 17.695], [10.023, 3.141, 21.656], [6.559, 4.947, 19.053], [6.187, 4.886, 21.173], [0.794, 6.968, 16.462], [9.738, 1.698, 17.678], [2.952, 3.533, 16.002], [8.588, 6.637, 23.181], [3.337, -0.361, 23.18], [3.66, 4.89, 21.368], [10.212, 3.284, 19.573], [0.896, 6.641, 23.127], [2.191, 2.934, 19.043], [6.146, 3.139, 23.131], [0.939, 8.387, 21.17], [3.337, 3.139, 23.183], [2.188, 4.889, 22.755], [8.588, -0.362, 23.179], [7.441, 8.388, 22.756], [0.796, 9.416, 15.184], [2.189, 1.387, 22.755], [0.628, 4.229, 14.487], [0.937, 4.89, 21.169], [10.05, -0.189, 19.468], [1.648, 5.015, 15.983], [5.19, 6.568, 19.459], [3.66, 1.39, 21.367], [8.911, 8.388, 21.366], [8.908, 4.89, 21.365], [8.738, -0.139, 17.917], [6.882, 3.275, 15.055], [4.807, 10.035, 19.44], [9.373, 8.508, 17.258], [8.588, 3.14, 23.183], [6.187, 1.381, 21.173], [2.322, 8.246, 15.902], [0.936, 1.38, 21.171], [3.717, 3.332, 17.787], [8.218, 4.787, 17.724], [7.44, 1.387, 22.757], [6.215, 8.284, 19.044], [7.331, 1.085, 15.215], [9.432, 6.487, 17.762], [0.782, 1.363, 19.055], [6.834, 8.15, 15.28], [4.774, 3.14, 21.659], [6.146, 1.427, 19.008], [3.337, 6.639, 23.181], [6.188, 8.387, 21.173], [2.692, 5.245, 17.931], [10.025, -0.36, 21.654], [7.44, 4.889, 22.757], [3.66, 8.389, 21.366], [0.897, 3.141, 23.125], [4.775, 6.641, 21.656], [6.147, -0.36, 23.129], [0.896, -0.361, 23.127], [10.638, 4.584, 17.384], [1.214, 4.761, 19.149], [8.644, 7.994, 14.55], [10.025, 6.64, 21.654], [1.632, -0.003, 14.026], [9.043, 3.278, 18.212], [7.964, 3.369, 13.637], [7.332, -0.324, 19.276], [7.296, 1.866, 12.911], [6.931, 6.194, 15.692], [6.609, 8.721, 17.125], [3.088, 9.52, 14.388], [4.987, 4.889, 14.236], [3.641, 8.826, 17.165], [4.447, 0.854, 13.075], [10.403, 6.389, 19.411], [2.838, 6.505, 14.893], [9.199, 2.464, 14.504], [3.687, -0.171, 18.071], [8.786, -0.093, 15.678], [9.704, 8.888, 15.538], [4.211, 6.362, 13.78], [6.062, 4.724, 15.631], [6.131, 10.086, 14.584], [4.643, 9.586, 13.515]]}, "run_times": ["melt and quench of 2 cells with the learned potential PET-MAD, 64 runs (165 atoms): 2,256 to 6,742 s each on 4 vCPUs (AMD EPYC, Intel Xeon).", "r²SCAN relaxation, 128 runs (165 atoms): 96 to 715 s each on 16 vCPUs (AMD EPYC, Intel Xeon).", "HSE06 single point, 4 runs (165 atoms): 383 to 537 s each on 16 vCPUs (AMD EPYC)."]}